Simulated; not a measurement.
{"formula": "CrI2Cl", "space_group": "C2/m", "property": "magnetic ordering temperature, exchange couplings and magnons", "method": {"name": "r²SCAN+U+rVV10 (U = 1 eV on Cr) fit to collinear orders' energies, with a classical Monte Carlo", "program": "The DFT code and UppASD 6.0.2", "known_error": "On oxides and fluorides with a U it was mostly too low, and came within a quarter of the measured ordering temperature for 7 of 9 in our first test but only 1 of 11 in a second, where it gave 0.1 to 2 times the measured one, and it was far too high for a ferromagnetic iodide."}, "notes": ["These values belong to the calculated collinear order, which may well not be the real one, and another order would have others.", "The couplings are from the energies of collinear orders, with the relaxed crystal held. 14 runs were made, in cells of up to 16 atoms. The k-meshes have 18 to 32 points.", "The Curie–Weiss temperature is much rougher than an ordering temperature, and can have the wrong sign where couplings compete.", "A coupling's neighbours are the number of such pairs that an atom of its first site has, on average.", "With the same couplings, quantum spins S would have mean-field and Curie–Weiss temperatures (S + 1)/S times as large as these classical ones.", "With a U the couplings and magnons may still be too strong. Classical spins order too low, which can hide that in the temperature.", "The values leave out spin–orbit coupling.", "The remaining notes are on the crystal's structure and ground state.", "In our tests on five chlorides and bromides, the gap in r²SCAN with a U was up to 1.5 eV too narrow.", "r²SCAN+U+rVV10 can choose the wrong magnetic order, or give one to a crystal that really has none."], "caution": "Some of these results are doubtful; see the notes after them.", "values": {"curie_temperature_K": 38, "mean_field_temperature_K": 103, "curie_weiss_temperature_K": 103, "model_keeps_the_order": true, "magnon_bandwidth_meV": 29, "mean_spins_with_what_they_induce_μB": {"Cr": 3.0}, "chief_couplings": [{"pair": "Cr–Cr", "distance_Å": 3.52, "neighbours": 1, "J_meV": 2.6}, {"pair": "Cr–Cr", "distance_Å": 3.99, "neighbours": 2, "J_meV": 9.6}, {"pair": "Cr–Cr", "distance_Å": 6.55, "neighbours": 4, "J_meV": 0.6}, {"pair": "Cr–Cr", "distance_Å": 6.82, "neighbours": 2, "J_meV": 1.3}]}, "structure": {"cell": {"a": 6.819, "b": 11.196, "c": 6.928, "beta": 107.95}, "sites": [["Cr", "4g", 0, 0.157, 0], ["I", "8j", 0.2471, 0.3258, 0.2375], ["Cl", "4i", 0.1933, 0, 0.2036]], "relaxed_in": "r²SCAN+U+rVV10 (U = 1 eV on Cr)", "starting_structure": "a calculated one from the Open Quantum Materials Database"}, "ground_state": {"method": "r²SCAN+U+rVV10", "program": "dft", "energy_above_hull_meV_per_atom": 21, "magnetic_order": "ferromagnetic", "kind_of_order_is_decided_in_this_method": false}, "notes_on_the_results": {"notes": ["They are fitted to E = −Σ J e·e over pairs of unit vectors, so a positive J favours parallel spins. There are 6 couplings, out to 7.0 Å, which take in those of longer bonds. Of the couplings, 2 are too small to tell from none, and taken as none. The fit misses the energies by 0.77 meV per spin, where those energies span 22 meV per spin. So large a misfit could hide weak couplings that matter, so the results are rough.", "All of one atom's couplings add up to: Cr +26.7 meV.", "In the model this order is stable against every small turn, so no spiral, canting or other order lies lower.", "In one direction its order has next to no stiffness, since its layers or chains are hardly coupled or since couplings cancel, and a lone layer or chain of such spins never quite orders. So the Monte Carlo's figure is only an estimate: the temperature at which the order spreads across the finite sample that was simulated, or across one of its layers. Whether and where the real crystal orders would depend on its anisotropy and on quantum fluctuations, which are left out.", "The magnons are from linear spin-wave theory without anisotropy, and some spins twist almost freely, at least in one direction, so no stiffness is given for the long waves.", "The remaining notes are on the crystal's structure and ground state.", "The magnetic order is undecided, since the lowest states are too close to rank with confidence.", "The gap depends on the order: in r²SCAN+U+rVV10 and on the same k-points, another state, with opposed spins and no net moment, has a gap that is 0.23 eV wider."]}, "run_times": {"this_property": ["r²SCAN+U+rVV10 single point, 5 runs (spin-polarised): from 14 s (8 atoms, 32 k-points) to 53 s (16 atoms, 18 k-points) on 4 vCPUs (Intel Xeon), summing to 3.3 min.", "r²SCAN+U+rVV10 single point, 9 runs (16 atoms, spin-polarised): from 10 s (18 k-points) to 18 s (24 k-points) on 16 vCPUs (Intel Xeon), summing to 2.1 min.", "UppASD, classical Heisenberg Monte Carlo temperature scan with the model's ground state and spin waves (2 spins and 9 couplings per cell, supercells of some thousands of spins): 27 s on 16 vCPUs (AMD EPYC).", "Together these used 54 vCPU-minutes."]}}